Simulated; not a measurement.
{"formula": "GaSeF", "space_group": "Pnnm", "property": "one free layer's structure and bands, and the energy to peel it off the crystal", "method": {"name": "r²SCAN+rVV10, with HSE06 for the gap that is marked so", "program": "dft", "known_error": "In our tests its exfoliation energies lay within the wide scatter of measurements for three crystals and 35% under the one measurement for a fourth, the gaps of 11 monolayers were on average a fifth narrower than tunnelling spectra give on a substrate (which itself narrows them), and the ionisation energies of three dichalcogenides were within 0.15 eV of the usual values on a substrate, so that with the narrow gaps their affinities came out 0.4 to 0.6 eV too large, while wide-gap BN's ionisation energy was 1.5 eV too small. Those tests were all without HSE06."}, "notes": ["The layer's values leave out spin–orbit coupling.", "The shortest contact between the crystal's layers is F–F.", "The layer was relaxed with about 14 Å of vacuum between its images, keeping its symmetry, and wasn't tested for distortions or unstable vibrations. Its cell is converged to about 0.3% by its stress, with any steps made between relaxations in fixed cells.", "The space group and the ground state are the bulk crystal's, as are the sizes of the errors in the later notes, though their warnings about the method hold for the layer too.", "The remaining notes are on the crystal's structure and ground state.", "The gap in r²SCAN+rVV10 is typically 20 to 30% too narrow, by our tests."], "caution": "Some of these results are doubtful; see the notes after them.", "values": {"exfoliation_energy_meV_per_Å2": 23.7, "exfoliation_energy_meV_per_atom": 77, "layer_band_gap_eV": 3.63, "layer_gap_is_direct": true, "layer_valence_top_at": "Γ", "layer_conduction_bottom_at": "Γ", "layer_band_gap_hse06_eV": 4.19, "layer_ionisation_energy_eV": 7.82, "layer_electron_affinity_eV": 4.2, "layer_magnetic_order": "none", "layer_thickness_between_outermost_nuclei_Å": 4.1, "layer_strain_when_freed_percent": {"least": -0.6, "greatest": -0.3}, "layer_spacing_in_the_crystal_Å": 5.86, "shortest_contact_between_layers_Å": 2.76}, "structure": {"free_layer": {"layer_group_in_its_standard_setting": "pm2_1n", "cell": {"a": 3.777, "b": 5.135, "gamma": 90.0}, "columns": ["element", "x", "y", "height_Å"], "atoms": [["Ga", 0.0, 0.108, -0.847], ["Ga", 0.5, 0.608, 0.847], ["Se", 0.5, 0.3897, -1.305], ["Se", 0.0, 0.8897, 1.305], ["F", 0.0, 0.8568, -2.052], ["F", 0.5, 0.3568, 2.052]], "relaxed_in": "r²SCAN+rVV10"}, "bulk_crystal": {"cell": {"a": 5.15, "b": 11.728, "c": 3.801}, "sites": [["Ga", "4g", 0.0412, 0.1736, 0], ["Se", "4g", 0.1777, 0.6422, 0], ["F", "4g", 0.2138, 0.9288, 0]], "relaxed_in": "r²SCAN+rVV10", "starting_structure": "a calculated one from the Alexandria database"}}, "ground_state": {"method": "r²SCAN+rVV10", "program": "dft", "energy_above_hull_meV_per_atom": 99, "magnetic_order": "none"}, "notes_on_the_results": {"notes": ["Where the edges lie is less sure than the gap, since other valleys may come close.", "In HSE06, by the DFT code, at the same positions and without spin–orbit coupling, the layer's gap is 4.19 eV, direct or nearly so. The crystal's gap in HSE06 is 3.74 eV."]}, "run_times": {"this_property": ["r²SCAN+rVV10 single point, 13 runs: from 9 s (6 atoms, 30 k-points, cell with vacuum) to 24 s (12 atoms, 90 k-points) on 4 vCPUs, summing to 3.6 min.", "r²SCAN+rVV10 single point (12 atoms, 90 k-points): 9 s on 16 vCPUs (AMD EPYC).", "r²SCAN+rVV10 relaxation in a fixed cell, 4 runs (6 atoms, 30 k-points, cell with vacuum): from 16 s (5 steps) to 21 s (4 steps) on 4 vCPUs (AMD EPYC), summing to 71 s.", "r²SCAN+rVV10 single point with band energies, 2 runs (6 atoms, 30 k-points, cell with vacuum): 16 s (bands at 8 k-points) and 25 s (bands at 58 k-points) on 4 vCPUs (AMD EPYC).", "HSE06 single point with band energies (6 atoms, 18 k-points, bands at 1 k-point, cell with vacuum): 13 s on 16 vCPUs (AMD EPYC).", "HSE06 single point (12 atoms, 30 k-points): 10 s on 16 vCPUs (AMD EPYC).", "Together these used 30 vCPU-minutes."]}}